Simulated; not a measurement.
{"formula": "BiCuF5", "space_group": "C2/c", "property": "relaxed structure and formation energy", "method": {"name": "r²SCAN", "program": "dft", "known_error": "On oxides and halides in our tests, it missed measured formation enthalpies by 0.07 eV per atom and volumes by 1% on average. Its competing phases and elements may have used any of our builds. Put on one zero, their energies agreed within 0.13 meV per atom in nine of ten, but about one magnetic run in fifty ended in another state."}, "notes": ["The values with spin–orbit coupling rest on a further run, with no atom moved and the spins started along c. All the others leave it out. In our tests on four compounds of Pb, formation energies lay 0.12 eV per atom below measured enthalpies on average without the coupling, and 0.03 below with it.", "The hull is built from a list of measured and predicted phases of these elements, in the same method. Most of those were relaxed by a learned potential and then loosely by DFT, which in a few left the potential's cell as it was.", "In our tests the cohesive energies of 22 transition metals missed by 0.4 eV per atom on average, and a compound carries its elements' errors in proportion.", "Without spin–orbit coupling, which lowers free atoms of Tl, Pb, Bi and Po, the cohesive energy is too high.", "A label such as F1 counts that element's sites, in the structure's order.", "The formation energy is relative to rhombohedral Bi, fcc Cu and F₂ molecules.", "Our list of phases has no other structure of this formula, so none was compared.", "Its gap is called direct or indirect in the zone of the magnetic cell, which is twice as large as the crystal's primitive cell and folds its bands.", "r²SCAN can choose the wrong magnetic order, or give one to a crystal that really has none."], "caution": "Some of these results are doubtful; see the notes after them.", "structure": {"cell": {"a": 8.967, "b": 7.137, "c": 7.422, "beta": 114.39}, "sites": [["Bi", "4e", 0, 0.4433, 0.25], ["Cu", "4a", 0, 0, 0], ["F", "4e", 0, 0.0879, 0.25], ["F", "8f", 0.0063, 0.321, 0.949], ["F", "8f", 0.2289, 0.0183, 0.6192]], "relaxed_in": "r²SCAN", "before_relaxation": {"source": "a calculated one from the Alexandria database", "space_group": "C2/c", "cell": {"a": 9.033, "b": 7.242, "c": 7.478, "beta": 113.96}, "sites": [["Bi", "4e", 0, 0.4424, 0.25], ["Cu", "4a", 0, 0, 0], ["F", "4e", 0, 0.0988, 0.25], ["F", "8f", 0.0111, 0.3216, 0.9551], ["F", "8f", 0.2288, 0.028, 0.6214]]}}, "values": {"formation_energy_eV_per_atom": -2.223, "energy_above_hull_meV_per_atom": 55, "cohesive_energy_eV_per_atom": 3.73, "band_gap_eV": 1.49, "gap_is_direct": true, "least_direct_gap_eV": 1.49, "density_g_per_cm3": 5.64, "volume_Å3_per_atom": 15.45, "magnetic_order": "antiferromagnetic", "kind_of_order_is_decided_in_this_method": true, "net_moment_μB_per_formula_unit": 0.0, "formation_energy_with_spin_orbit_eV_per_atom": -2.137, "band_gap_with_spin_orbit_eV": 1.44, "dimensions_of_bonding": 3, "is_polar": false, "nearest_neighbours_Å": {"Cu–F": 1.87, "Bi–F": 2.22}, "neighbours": {"Bi": "7 F at 2.22 to 2.54 Å [BiF₇ pentagonal bipyramid]", "Cu": "6 F (2 at 1.87, 2 at 1.96 and 2 at 2.33 Å) [CuF₆ octahedron, uneven bonds, angles 81 to 99°]", "F1": "2 Cu at 1.96 Å (143° apart) and 1 Bi at 2.54 Å", "F2": "2 Bi at 2.22 and 2.42 Å and 1 Cu at 2.33 Å", "F3": "1 Cu at 1.87 Å and 1 Bi at 2.23 Å (Cu–F–Bi 176°)"}, "shortest_distances_of_other_pairs_Å": {"Bi–Cu": 3.67, "Cu–Cu": 3.71, "Bi–Bi": 3.8}, "lowest_mixture_of_other_formulas": [{"formula": "BiF3", "space_group": "Pnma", "share_of_atoms": 0.571, "formation_energy_eV_per_atom": -2.612, "structure_is_from": "the Materials Project"}, {"formula": "CuF2", "space_group": "P2_1/c", "share_of_atoms": 0.429, "formation_energy_eV_per_atom": -1.833, "structure_is_from": "the Materials Project"}], "energy_above_that_mixture_meV_per_atom": 55}, "notes_on_the_results": {"notes": ["DFT reaches this structure both by itself and after a learned potential has taken the relaxation's first steps. No distortion of lower symmetry was looked for, except any that an order of spins or orbitals brings, so the crystal may be unstable against one.", "Through its 7 F, Bi shares edges with 2 Bi and 2 Cu, and corners with 4 Cu. Through its 6 F, Cu shares edges with 2 Bi, and corners with 4 Bi and 2 Cu (Cu–F–Cu 143°).", "The relaxed crystal is itself among the listed phases, one from Alexandria.", "Without a U, the gap in r²SCAN of a compound with moments on an open d shell can be several times too narrow."]}, "run_times": {"relaxation_and_ground_state": ["The learned potential PET-MAD, first guess at the structure, which DFT may not use (14 atoms): 15 s on 4 vCPUs (AMD EPYC).", "r²SCAN single point, 9 runs (14 atoms): from 8 s (45 k-points, light settings) to 17 s (45 k-points, spin-polarised, light settings) on 4 vCPUs (AMD EPYC), summing to 2.0 min.", "r²SCAN single point, 11 runs (spin-polarised): from 8 s (28 atoms, 24 k-points, light settings) to 18 s (28 atoms, 96 k-points) on 16 vCPUs (AMD EPYC), summing to 2.3 min.", "r²SCAN relaxation, 3 runs (spin-polarised): from 10 s (14 atoms, 32 k-points, 6 steps) to 25 s (28 atoms, 24 k-points, 7 steps) on 16 vCPUs (AMD EPYC), summing to 49 s.", "r²SCAN single point with band energies, 4 runs (28 atoms, spin-polarised): from 15 s (96 k-points, bands at 10 k-points) to 38 s (96 k-points, bands at 76 k-points) on 16 vCPUs (AMD EPYC), summing to 96 s.", "r²SCAN+SOC single point with band energies (28 atoms, 16 k-points, bands at 17 k-points): 3.0 min on 16 vCPUs (AMD EPYC).", "Together these used 2.2 vCPU-hours."]}}